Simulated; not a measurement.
{"material": "amorphous SiO₂/largely crystalline HfO₂ with an oxide layer of 50% Al and 50% Ta", "family": "dipole layers between amorphous silica and largely crystalline hafnia", "design": {"dopant": "Ta", "codopant": "Al", "share": 50}, "added_cations_1e14_per_cm2": {"Al": 3.63, "Ta": 3.63}, "method": "Learned potentials made this structure. NEP89 quenched the two films, and PET-MAD relaxed them, and then, with every mass set to 25 u, melted the middle of the stack at 5000 K, held it at 3200 K for 4.5 ps, cooled it to 1400 K in 9 ps and then to 100 K, and relaxed it. r²SCAN at 500 eV (PAW, Γ point, dipole correction) then relaxed it for up to 12 steps, towards 0.12 eV/Å. Atoms tagged 0 stayed where the potentials put them, and those tagged 2 moved as one body. The undoped stacks' and crystalline oxides' values were calculated beforehand in the DFT code, with the same PAW files. A threshold shift is the vacuum step of a blank, which is the same stack with a layer of HfO₂, less this stack's.", "check_against_measurements": "This method missed its check: for six elements, differences between mean shifts were 0.32 V off, where 0.25 was allowed and predicting no change gives 0.44. That supports a large change's direction, and not its size. The other quantities are unchecked. Measured with Al alone, in other stacks: +40 mV for each 10¹⁴/cm² (Suarez-Segovia et al., IEEE Electron Device Letters), and +0.12 V for 0.56 nm of its oxide (Zheng et al., IEEE Transactions on Electron Devices, 2022).", "limits": "There is no silicon channel, gate metal or fixed charge, and the layer was put at the interface by hand. The potentials have no explicit long-range electrostatics. PET-MAD's energies favour large dipoles more than r²SCAN's do, so it probably exaggerates differences between layers. The slab's free faces can set its gap. The melt's height is fixed by an assumed volume for each oxide, which the added thickness mostly repeats.", "note": "This is one small glass. Its step scatters from glass to glass by 0.6 to 1.2 V, depending on the layer, so only the mean of many is a prediction. A state's shares are as the DFT code divides it among the atoms, and another division would give other shares.", "zero_of_the_shifts": "The blank only adds HfO₂ to HfO₂, which should shift nothing, yet its vacuum step lies 0.26 ± 0.05 V from that of the stack with no layer, for an unknown cause. So the zero of these shifts is unsure by about that much, and those from the blank were mostly more negative than the measured ones.", "threshold_shift_of_all_cells_V": {"mean": 0.101, "standard_error": 0.066, "cells": 125, "mean_from_the_stack_with_no_layer": 0.368}, "r2SCAN": {"vacuum_step_hafnia_less_silica_eV": -0.789, "slab_gap_eV": 4.083, "highest_filled_state_shares": {"O": 0.95, "Si": 0.01, "Hf": 0.03, "Ta": 0.01, "Al": 0.0}, "lowest_empty_state_shares": {"O": 0.34, "Si": 0.0, "Hf": 0.08, "Ta": 0.57, "Al": 0.0}, "threshold_shift_V": -1.052, "largest_force_left_eV_per_angstrom": 0.109, "dopants": {"Al": {"effective_coordination_number": 3.51, "oxygen_bond_angstrom": 1.749, "share_of_its_oxygens_on_Si": 0.64, "share_of_its_oxygens_on_Hf": 0.14}, "Ta": {"effective_coordination_number": 4.99, "oxygen_bond_angstrom": 1.94, "share_of_its_oxygens_on_Si": 0.17, "share_of_its_oxygens_on_Hf": 0.61}}, "Si_O_Si_bridges": 41, "oxygens_on_one_Si": 14, "O_O_bonds": 0}, "structure_from_the_learned_potentials": {"cell_angstrom": [10.5, 10.5, 29.0], "elements": "O Si O Si O O Si Si O Si O Si O O O O Si O O O O Si Si O O O Si O O O O O Si O O O O Si O O O O Si O O Si Si Si O O O Si O O Si O O O O O O Si Si O O O O O Si Si Si Si O Hf O O Hf O O O Hf Hf O O O Hf O Hf O Hf O O Hf O O O O Hf O O O O O Hf Hf O O Hf Hf O O Hf Hf O Hf O O Hf O O O O O O O O Hf O Hf O Hf O O O O O O Hf O O O Hf Hf Hf Ta O Ta Al O O O O Ta O O O O O Al O O Al Al O O O Ta O", "tags": "001110000111110001010111100110010101011101101011111100110110000000000011112222222112121111212222121111112121222222222121111222211122121211112111111111111111111111111111", "positions_angstrom": [[10.264, 2.8, 5.386], [2.263, 7.018, 6.93], [7.524, 2.688, 16.768], [8.102, 1.789, 10.932], [4.152, 8.236, 10.426], [3.798, 2.827, 8.175], [10.419, 5.594, 7.426], [8.931, 3.667, 5.895], [3.517, 6.931, 5.927], [0.143, 7.839, 13.781], [4.571, 3.716, 10.625], [3.754, 2.618, 9.781], [7.54, 5.313, 12.45], [6.137, 9.816, 10.836], [2.628, 7.058, 8.511], [5.298, 7.05, 7.751], [6.586, 6.3, 8.343], [0.609, 0.245, 10.912], [7.691, 7.498, 8.408], [8.779, 6.713, 10.595], [1.378, 5.684, 6.747], [0.664, 3.552, 13.449], [5.264, 8.657, 11.549], [9.505, 2.452, 10.036], [3.648, 6.066, 13.516], [4.754, 1.205, 6.234], [3.985, 2.627, 6.571], [7.285, 1.249, 9.647], [8.693, 0.788, 11.991], [5.816, 10.239, 8.205], [1.142, 0.468, 6.016], [4.635, 9.1, 12.932], [9.658, 3.0, 8.456], [6.041, 0.355, 14.933], [2.437, 2.69, 6.022], [1.616, 3.067, 14.676], [10.167, 6.987, 8.202], [7.31, 6.338, 11.182], [2.22, 2.56, 10.246], [7.186, 2.882, 11.635], [7.506, 3.908, 5.108], [1.48, 8.342, 10.44], [5.906, 0.384, 9.67], [3.308, 9.922, 7.326], [9.727, 4.245, 13.694], [5.055, 7.336, 6.164], [0.55, 9.524, 9.891], [9.064, 7.568, 9.245], [6.517, 5.709, 9.879], [8.106, 5.666, 15.094], [9.51, 9.034, 9.706], [2.356, 6.015, 12.549], [1.452, 8.335, 6.422], [1.031, 9.946, 8.423], [2.782, 7.465, 10.063], [9.369, 8.003, 18.41], [5.306, 8.948, 5.94], [2.731, 6.146, 10.987], [6.362, 7.479, 11.782], [5.923, 6.235, 5.298], [10.247, 4.506, 8.608], [1.723, 9.815, 7.001], [6.281, 4.722, 5.87], [6.855, 5.044, 7.359], [4.933, 3.802, 5.942], [8.547, 2.899, 7.278], [9.44, 5.187, 6.205], [0.447, 2.175, 7.871], [0.943, 2.064, 6.301], [4.836, 10.209, 6.899], [7.34, 6.471, 16.273], [8.71, 5.524, 13.633], [4.274, 8.761, 15.685], [2.206, 0.933, 19.642], [0.541, 6.298, 23.828], [0.536, 8.74, 23.89], [9.29, 2.352, 23.467], [2.286, 6.347, 21.869], [4.036, 6.297, 23.826], [2.288, 1.1, 21.885], [2.286, 7.593, 23.458], [3.913, 8.818, 17.77], [10.387, 1.842, 17.848], [9.287, 9.072, 22.076], [2.458, 5.051, 18.335], [5.789, 2.352, 23.467], [5.506, 4.939, 18.262], [5.693, 6.412, 19.707], [2.487, 2.565, 18.452], [2.428, 6.428, 19.823], [5.784, 6.351, 21.869], [4.048, 0.242, 20.294], [0.54, 4.934, 22.351], [2.287, 3.818, 22.07], [7.538, 8.74, 23.891], [0.538, 3.496, 23.886], [0.04, 5.85, 17.706], [9.287, 7.596, 23.46], [0.54, 5.362, 20.182], [5.79, 6.307, 15.819], [7.583, 2.214, 19.838], [7.722, 8.04, 16.474], [4.075, 5.208, 20.333], [9.097, 6.125, 19.415], [4.038, 10.186, 22.367], [0.416, 0.087, 20.158], [9.29, 6.348, 21.872], [7.24, 3.747, 18.445], [7.539, 10.188, 22.37], [5.789, 3.822, 22.072], [7.539, 1.054, 23.844], [2.288, 2.35, 23.468], [0.538, 10.186, 22.368], [9.291, 3.818, 22.068], [7.541, 4.934, 22.349], [0.541, 1.053, 23.844], [4.036, 8.738, 23.888], [5.926, 0.911, 19.805], [4.039, 1.052, 23.843], [4.447, 2.251, 16.278], [2.727, 10.293, 18.092], [7.819, 5.713, 17.667], [8.132, 0.047, 17.298], [5.789, 9.076, 22.08], [7.541, 3.497, 23.882], [5.788, 1.104, 21.885], [5.787, 7.594, 23.458], [7.518, 7.523, 19.845], [9.552, 1.659, 19.896], [1.466, 7.254, 13.053], [4.037, 4.934, 22.351], [2.287, 9.073, 22.077], [7.393, 5.076, 20.204], [9.289, 1.099, 21.886], [3.58, 4.555, 15.881], [7.536, 6.3, 23.822], [1.41, 7.916, 18.978], [0.785, 3.905, 18.624], [0.701, 2.661, 20.229], [9.266, 3.915, 18.91], [4.037, 3.495, 23.884], [6.245, 1.197, 16.625], [3.937, 6.575, 15.396], [3.97, 3.771, 17.736], [7.478, 8.767, 18.332], [3.457, 0.904, 14.249], [3.537, 2.699, 14.67], [10.002, 0.52, 13.098], [3.982, 7.704, 19.593], [10.44, 9.376, 13.414], [0.294, 9.622, 16.816], [5.834, 7.788, 18.117], [9.781, 0.594, 16.568], [1.579, 4.585, 12.613], [4.565, 1.212, 10.044], [2.62, 7.341, 16.845], [5.463, 2.403, 18.52], [0.303, 7.48, 15.361], [0.759, 1.942, 10.816], [0.421, 2.18, 12.551], [9.751, 1.083, 14.787], [5.635, 3.491, 11.932], [4.608, 9.987, 14.415], [7.494, 10.125, 20.009], [9.416, 6.91, 13.232], [5.722, 10.231, 18.029], [0.583, 7.63, 17.282], [4.763, 3.298, 13.407]]}, "structure_after_r2SCAN": {"cell_angstrom": [10.5, 10.5, 29.0], "elements": "O Si O Si O O Si Si O Si O Si O O O O Si O O O O Si Si O O O Si O O O O O Si O O O O Si O O O O Si O O Si Si Si O O O Si O O Si O O O O O O Si Si O O O O O Si Si Si Si O Hf O O Hf O O O Hf Hf O O O Hf O Hf O Hf O O Hf O O O O Hf O O O O O Hf Hf O O Hf Hf O O Hf Hf O Hf O O Hf O O O O O O O O Hf O Hf O Hf O O O O O O Hf O O O Hf Hf Hf Ta O Ta Al O O O O Ta O O O O O Al O O Al Al O O O Ta O", "tags": "001110000111110001010111100110010101011101101011111100110110000000000011112222222112121111212222121111112121222222222121111222211122121211112111111111111111111111111111", "positions_angstrom": [[10.264, 2.8, 5.386], [2.263, 7.018, 6.93], [7.368, 2.606, 16.68], [8.078, 1.772, 10.904], [4.22, 8.164, 10.356], [3.798, 2.827, 8.175], [10.419, 5.594, 7.426], [8.931, 3.667, 5.895], [3.517, 6.931, 5.927], [-0.01, 7.778, 13.704], [4.613, 3.696, 10.614], [3.757, 2.617, 9.785], [7.388, 5.264, 12.414], [6.117, 9.848, 10.843], [2.628, 7.058, 8.511], [5.298, 7.05, 7.751], [6.586, 6.3, 8.343], [0.609, 0.246, 10.905], [7.691, 7.498, 8.408], [8.763, 6.647, 10.578], [1.378, 5.684, 6.747], [0.564, 3.531, 13.399], [5.256, 8.658, 11.515], [9.493, 2.442, 10.022], [3.459, 6.066, 13.484], [4.754, 1.205, 6.234], [3.985, 2.627, 6.571], [7.247, 1.281, 9.611], [8.65, 0.711, 11.907], [5.816, 10.239, 8.205], [1.142, 0.468, 6.016], [4.508, 9.063, 12.848], [9.658, 3.0, 8.456], [5.886, 0.28, 14.836], [2.437, 2.69, 6.022], [1.505, 3.076, 14.634], [10.167, 6.987, 8.202], [7.274, 6.344, 11.168], [2.221, 2.564, 10.258], [7.192, 2.856, 11.645], [7.506, 3.908, 5.108], [1.561, 8.388, 10.447], [5.882, 0.397, 9.664], [3.308, 9.922, 7.326], [9.634, 4.246, 13.617], [5.055, 7.336, 6.164], [0.574, 9.516, 9.897], [9.065, 7.544, 9.254], [6.475, 5.726, 9.872], [7.952, 5.531, 15.066], [9.542, 8.988, 9.747], [2.219, 5.963, 12.461], [1.452, 8.335, 6.422], [1.031, 9.946, 8.423], [2.81, 7.452, 10.052], [9.184, 7.916, 18.361], [5.306, 8.948, 5.94], [2.701, 6.11, 10.932], [6.388, 7.52, 11.779], [5.923, 6.235, 5.298], [10.247, 4.506, 8.608], [1.723, 9.815, 7.001], [6.281, 4.722, 5.87], [6.855, 5.044, 7.359], [4.933, 3.802, 5.942], [8.547, 2.899, 7.278], [9.44, 5.187, 6.205], [0.447, 2.175, 7.871], [0.943, 2.064, 6.301], [4.836, 10.209, 6.899], [7.177, 6.4, 16.202], [8.563, 5.477, 13.608], [4.061, 8.738, 15.597], [1.979, 0.858, 19.524], [0.324, 6.198, 23.705], [0.319, 8.64, 23.767], [9.074, 2.252, 23.344], [2.07, 6.247, 21.746], [3.82, 6.197, 23.704], [2.071, 1.0, 21.762], [2.07, 7.493, 23.336], [3.739, 8.807, 17.7], [10.218, 1.753, 17.758], [9.071, 8.972, 21.953], [2.251, 4.973, 18.209], [5.573, 2.252, 23.344], [5.324, 4.894, 18.135], [5.501, 6.34, 19.594], [2.3, 2.478, 18.331], [2.224, 6.336, 19.704], [5.568, 6.251, 21.746], [3.829, 0.144, 20.157], [0.323, 4.835, 22.228], [2.071, 3.718, 21.947], [7.322, 8.64, 23.768], [0.322, 3.397, 23.763], [-0.158, 5.783, 17.596], [9.071, 7.496, 23.337], [0.342, 5.27, 20.067], [5.637, 6.288, 15.714], [7.376, 2.12, 19.737], [7.597, 7.957, 16.388], [3.871, 5.1, 20.198], [8.91, 6.037, 19.336], [3.821, 10.087, 22.244], [0.193, 0.023, 20.039], [9.074, 6.248, 21.75], [7.049, 3.664, 18.351], [7.323, 10.088, 22.247], [5.573, 3.723, 21.949], [7.323, 0.955, 23.721], [2.072, 2.25, 23.345], [0.321, 10.087, 22.245], [9.075, 3.718, 21.945], [7.325, 4.834, 22.226], [0.325, 0.953, 23.721], [3.82, 8.638, 23.765], [5.705, 0.835, 19.687], [3.823, 0.952, 23.72], [4.308, 2.212, 16.186], [2.47, 10.216, 17.967], [7.632, 5.642, 17.599], [7.929, -0.026, 17.222], [5.573, 8.976, 21.957], [7.325, 3.397, 23.759], [5.572, 1.004, 21.762], [5.571, 7.494, 23.336], [7.331, 7.425, 19.777], [9.355, 1.628, 19.812], [1.224, 7.148, 12.866], [3.821, 4.834, 22.228], [2.07, 8.973, 21.954], [7.186, 4.981, 20.096], [9.072, 0.999, 21.764], [3.448, 4.521, 15.812], [7.32, 6.2, 23.699], [1.183, 7.836, 18.919], [0.589, 3.818, 18.489], [0.531, 2.592, 20.113], [9.072, 3.812, 18.815], [3.821, 3.395, 23.761], [6.08, 1.125, 16.515], [3.77, 6.551, 15.357], [3.785, 3.711, 17.67], [7.325, 8.672, 18.258], [3.345, 0.918, 14.116], [3.442, 2.709, 14.579], [9.932, 0.473, 13.042], [3.78, 7.609, 19.458], [10.345, 9.323, 13.349], [0.047, 9.531, 16.724], [5.672, 7.74, 18.027], [9.577, 0.531, 16.48], [1.483, 4.51, 12.5], [4.52, 1.185, 10.023], [2.452, 7.286, 16.814], [5.269, 2.362, 18.448], [0.23, 7.387, 15.26], [0.754, 1.939, 10.805], [0.324, 2.156, 12.516], [9.617, 1.045, 14.704], [5.673, 3.559, 11.948], [4.43, 9.953, 14.325], [7.249, 10.022, 19.892], [9.179, 6.913, 13.231], [5.471, 10.202, 17.9], [0.41, 7.559, 17.203], [4.73, 3.329, 13.381]]}, "run_times": ["melt and quench of 2 cells with the learned potential PET-MAD, 64 runs (168 atoms): 2,241 to 5,120 s each on 4 vCPUs (AMD EPYC, Intel Xeon).", "r²SCAN relaxation, 128 runs (168 atoms): 85 to 1,260 s each on 16 vCPUs (AMD EPYC, Intel Xeon).", "HSE06 single point, 3 runs (168 atoms): 426 to 1,190 s each on 16 vCPUs (AMD EPYC, Intel Xeon)."]}